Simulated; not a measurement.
{"formula": "Nb3WSe2S6", "space_group": "Imm2", "property": "band gap", "method": {"name": "HSE06, without phonons or spin–orbit coupling", "program": "dft", "known_error": "In our tests HSE06 left no gap in two magnets that are measured to have one of about 1 eV or more."}, "notes": ["The calculation keeps the crystal's symmetry, so it could miss a gap that needs orbitals or charges to order, or atoms to pair.", "Spin–orbit coupling, which is left out, can open a gap in a partly filled 4d or 5d shell.", "An atomic sphere holds only a third to three quarters of a 4d or 5d ion's spin.", "The remaining notes are on the crystal's structure and ground state.", "r²SCAN+rVV10 can give a metal moments that are too large, or that the real one lacks, and can choose the wrong order."], "caution": "Some of these results are doubtful; see the notes after them.", "values": {"band_gap_eV": 0.0, "sizes_of_the_largest_moments_within_atomic_spheres_μB": {"Nb": 0.51}}, "structure": {"cell": {"a": 3.333, "b": 24.725, "c": 5.774}, "sites": [["Nb", "2a", 0, 0, 0], ["Nb", "4d", 0, 0.2498, -0.0036], ["W", "2b", 0, 0.5, 0.9914], ["Se", "4d", 0, 0.1798, 0.3302], ["S", "4d", 0, 0.0609, 0.656], ["S", "4d", 0, 0.3122, 0.3293], ["S", "4d", 0, 0.4378, 0.6675]], "relaxed_in": "r²SCAN+rVV10", "starting_structure": "a calculated one, made by putting other elements into a structure from the Materials Project or the Crystallography Open Database and relaxing it with the learned potential PET-OMat"}, "ground_state": {"method": "r²SCAN+rVV10", "program": "dft", "energy_above_hull_meV_per_atom": 29, "band_gap_eV": 0.0, "band_gap_with_spin_orbit_eV": 0.0, "magnetic_order": "ferromagnetic", "kind_of_order_is_decided_in_this_method": false}, "notes_on_the_results": {"notes": ["Neither spin has a gap at the Fermi level in HSE06.", "HSE06's run for the gap ends with other moments than the ground state's: the net moment per formula unit goes from 1.87 to 2.39 μB.", "The remaining notes are on the crystal's structure and ground state.", "The magnetic order is undecided, since the lowest states are too close to rank with confidence."]}, "run_times": {"this_property": ["HSE06 single point with band energies, 2 runs (12 atoms, 64 k-points, bands at 11 k-points, spin-polarised): 80 to 84 s each on 16 vCPUs (AMD EPYC).", "PBEsol+U single point, 6 runs (12 atoms, 15 k-points, spin-polarised): 9 to 14 s each on 4 vCPUs (AMD EPYC), summing to 71 s.", "PBEsol+U search for the lowest filling of the orbitals (12 atoms, 15 k-points, spin-polarised, light settings): 75 s on 4 vCPUs (AMD EPYC).", "Together these used 53 vCPU-minutes."]}}